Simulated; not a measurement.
{"material": "amorphous SiO₂/largely crystalline HfO₂ with an oxide layer of 75% Na and 25% In", "family": "dipole layers between amorphous silica and largely crystalline hafnia", "design": {"dopant": "In", "codopant": "Na", "share": 75}, "added_cations_1e14_per_cm2": {"In": 1.81, "Na": 5.44}, "method": "Learned potentials made this structure. NEP89 quenched the two films, and PET-MAD relaxed them, and then, with every mass set to 25 u, melted the middle of the stack at 5000 K, held it at 3200 K for 4.5 ps, cooled it to 1400 K in 9 ps and then to 100 K, and relaxed it. r²SCAN at 500 eV (PAW, Γ point, dipole correction) then relaxed it for up to 12 steps, towards 0.12 eV/Å. Atoms tagged 0 stayed where the potentials put them, and those tagged 2 moved as one body. The undoped stacks' and crystalline oxides' values were calculated beforehand in the DFT code, with the same PAW files. A threshold shift is the vacuum step of a blank, which is the same stack with a layer of HfO₂, less this stack's.", "check_against_measurements": "This method missed its check: for six elements, differences between mean shifts were 0.32 V off, where 0.25 was allowed and predicting no change gives 0.44. That supports a large change's direction, and not its size. The other quantities are unchecked. No measured shift was compared for In. No measured shift was compared for Na.", "limits": "There is no silicon channel, gate metal or fixed charge, and the layer was put at the interface by hand. The potentials have no explicit long-range electrostatics. PET-MAD's energies favour large dipoles more than r²SCAN's do, so it probably exaggerates differences between layers. The slab's free faces can set its gap. The melt's height is fixed by an assumed volume for each oxide, which the added thickness mostly repeats.", "note": "This is one small glass. Its step scatters from glass to glass by 0.6 to 1.2 V, depending on the layer, so only the mean of many is a prediction. A state's shares are as the DFT code divides it among the atoms, and another division would give other shares.", "zero_of_the_shifts": "The blank only adds HfO₂ to HfO₂, which should shift nothing, yet its vacuum step lies 0.26 ± 0.05 V from that of the stack with no layer, for an unknown cause. So the zero of these shifts is unsure by about that much, and those from the blank were mostly more negative than the measured ones.", "threshold_shift_of_all_cells_V": {"mean": -1.382, "standard_error": 0.087, "cells": 126, "mean_from_the_stack_with_no_layer": -1.115}, "r2SCAN": {"vacuum_step_hafnia_less_silica_eV": 0.559, "slab_gap_eV": 3.445, "highest_filled_state_shares": {"O": 0.95, "Si": 0.0, "Hf": 0.05, "In": 0.0, "Na": 0.0}, "lowest_empty_state_shares": {"O": 0.57, "Si": 0.11, "Hf": 0.07, "In": 0.18, "Na": 0.06}, "threshold_shift_V": -2.562, "largest_force_left_eV_per_angstrom": 0.108, "dopants": {"In": {"effective_coordination_number": 4.8, "oxygen_bond_angstrom": 2.095, "share_of_its_oxygens_on_Si": 0.0, "share_of_its_oxygens_on_Hf": 1.0}, "Na": {"effective_coordination_number": 4.74, "oxygen_bond_angstrom": 2.389, "share_of_its_oxygens_on_Si": 0.73, "share_of_its_oxygens_on_Hf": 0.42}}, "Si_O_Si_bridges": 43, "oxygens_on_one_Si": 11, "O_O_bonds": 0}, "structure_from_the_learned_potentials": {"cell_angstrom": [10.5, 10.5, 29.0], "elements": "O O Si O Si Si Si O O O O Si O O O O O O O Si O Si O Si O Si Si O O Si O Si O O O O O Si O O Si O Si Si O O Si O O O O Si Si O O O Si O Si O O O O O O O O Si O Si Si O Hf O O Hf O Hf O O Hf O Hf O O O O O Hf Hf O O Hf O O O O Hf O O Hf O O O O O O O Hf Hf O O O O Hf O Hf O Hf Hf O O Hf Hf Hf O O Hf O O Hf O Hf O O O O Hf O Hf O O O O O In Na O Na In Na Na O O O Na O Na", "tags": "01110001101101101001010101101101101111000100010111111011000110001001110122111111122221211221121121211211112212212122222112221121222221112211212111111111111111", "positions_angstrom": [[1.367, 3.552, 9.33], [1.108, 4.54, 11.648], [6.716, 5.133, 9.886], [5.515, 5.968, 15.426], [2.68, 0.043, 7.535], [1.785, 3.06, 7.834], [7.221, 2.867, 6.219], [4.786, 1.995, 12.551], [8.864, 8.613, 11.038], [1.906, 1.447, 7.767], [6.648, 8.469, 11.67], [5.361, 7.53, 11.611], [5.672, 4.278, 8.922], [1.275, 9.551, 14.966], [5.045, 7.004, 13.108], [3.459, 10.0, 8.881], [6.2, 0.286, 11.332], [0.466, 3.497, 6.908], [2.461, 7.602, 8.86], [3.159, 2.125, 12.882], [6.526, 1.433, 5.817], [1.654, 5.724, 15.04], [8.234, 2.994, 7.571], [7.546, 9.764, 10.932], [9.153, 5.465, 6.841], [4.432, 6.945, 14.649], [9.44, 1.563, 12.274], [6.089, 9.77, 7.051], [8.597, 0.484, 11.462], [5.721, 0.652, 12.844], [8.081, 5.749, 9.159], [10.463, 8.622, 11.05], [0.033, 2.154, 11.217], [5.876, 3.805, 6.432], [2.557, 0.799, 13.541], [0.484, 7.078, 11.292], [5.78, 6.187, 10.728], [1.261, 3.132, 10.884], [10.291, 7.312, 8.154], [7.688, 7.738, 7.629], [4.943, 3.433, 7.742], [10.147, 0.896, 13.603], [8.811, 6.591, 7.962], [9.366, 3.856, 6.689], [3.839, 0.305, 6.387], [4.0, 8.228, 10.991], [5.399, 0.698, 6.784], [2.635, 2.368, 11.299], [9.16, 5.481, 12.185], [8.077, 5.353, 16.047], [3.12, 6.023, 14.428], [0.266, 5.772, 12.223], [6.79, 4.918, 15.236], [5.242, 8.067, 8.841], [6.568, 6.711, 18.088], [7.076, 4.947, 13.567], [3.756, 8.474, 9.413], [8.5, 3.417, 5.299], [6.584, 8.789, 8.219], [7.229, 4.107, 11.044], [0.612, 5.936, 13.792], [1.533, 9.385, 7.238], [3.312, 3.668, 7.532], [7.314, 9.8, 9.268], [8.716, 2.914, 12.861], [0.505, 9.265, 9.631], [5.182, 1.82, 7.974], [0.17, 9.844, 13.789], [2.913, 3.389, 13.773], [8.056, 4.313, 12.432], [1.046, 8.33, 8.417], [0.613, 9.42, 12.293], [8.456, 9.748, 22.167], [4.958, 0.683, 23.694], [4.028, 8.294, 15.356], [3.417, 10.22, 15.078], [1.462, 9.444, 20.009], [4.935, 5.581, 18.462], [4.888, 6.991, 19.936], [4.945, 4.273, 20.076], [6.876, 1.533, 15.702], [10.203, 5.616, 21.885], [1.451, 4.497, 22.171], [3.206, 0.36, 21.882], [3.204, 5.607, 21.876], [1.259, 7.055, 19.219], [10.206, 0.365, 21.874], [1.533, 1.882, 19.175], [1.612, 5.355, 18.028], [6.706, 7.083, 23.267], [1.454, 0.682, 23.695], [10.192, 4.849, 18.021], [5.169, 0.107, 18.295], [1.451, 3.124, 23.645], [4.688, 1.759, 19.333], [8.222, 4.139, 19.891], [4.95, 3.125, 23.649], [8.328, 5.534, 18.161], [3.203, 3.081, 21.689], [3.322, 6.673, 17.96], [6.56, 3.025, 19.538], [8.453, 5.936, 23.701], [3.44, 9.487, 18.037], [1.696, 4.484, 19.959], [9.298, 7.449, 17.572], [6.71, 9.34, 18.013], [10.204, 8.339, 21.688], [6.704, 8.337, 21.684], [6.698, 8.04, 19.596], [10.205, 7.086, 23.273], [4.955, 5.934, 23.69], [6.491, 4.232, 17.978], [10.206, 3.089, 21.687], [8.483, 6.919, 19.853], [3.206, 7.08, 23.263], [3.205, 8.333, 21.68], [10.206, 1.832, 23.268], [6.706, 0.364, 21.877], [6.706, 1.83, 23.272], [3.066, 2.99, 19.616], [8.551, 9.573, 19.954], [8.456, 0.682, 23.695], [1.455, 9.747, 22.166], [3.205, 1.83, 23.273], [10.112, 8.147, 19.534], [5.052, 9.51, 20.046], [8.454, 8.377, 23.64], [3.13, 8.084, 19.504], [4.954, 8.375, 23.638], [8.457, 3.124, 23.642], [4.954, 4.492, 22.17], [6.706, 5.612, 21.878], [8.455, 4.499, 22.172], [3.386, 4.119, 17.967], [2.535, 1.028, 16.374], [8.652, 0.916, 16.26], [1.457, 8.376, 23.639], [4.956, 9.746, 22.166], [10.477, 9.621, 17.757], [10.374, 8.302, 16.169], [1.457, 5.935, 23.696], [5.189, 0.585, 16.222], [6.7, 3.085, 21.691], [1.592, 4.455, 16.002], [6.99, 1.468, 18.322], [1.734, 0.217, 18.115], [8.093, 7.489, 13.181], [9.502, 8.828, 14.402], [4.68, 4.542, 12.908], [8.473, 0.003, 18.066], [10.255, 3.176, 19.52], [4.551, 1.305, 10.208], [6.96, 1.026, 13.815], [4.835, 10.069, 13.594], [1.21, 6.876, 16.145], [3.643, 3.165, 15.949], [6.236, 3.401, 15.433], [1.029, 2.331, 15.115]]}, "structure_after_r2SCAN": {"cell_angstrom": [10.5, 10.5, 29.0], "elements": "O O Si O Si Si Si O O O O Si O O O O O O O Si O Si O Si O Si Si O O Si O Si O O O O O Si O O Si O Si Si O O Si O O O O Si Si O O O Si O Si O O O O O O O O Si O Si Si O Hf O O Hf O Hf O O Hf O Hf O O O O O Hf Hf O O Hf O O O O Hf O O Hf O O O O O O O Hf Hf O O O O Hf O Hf O Hf Hf O O Hf Hf Hf O O Hf O O Hf O Hf O O O O Hf O Hf O O O O O In Na O Na In Na Na O O O Na O Na", "tags": "01110001101101101001010101101101101111000100010111111011000110001001110122111111122221211221121121211211112212212122222112221121222221112211212111111111111111", "positions_angstrom": [[1.367, 3.552, 9.33], [1.11, 4.603, 11.624], [6.706, 5.147, 9.886], [5.421, 5.992, 15.386], [2.68, 0.043, 7.535], [1.785, 3.06, 7.834], [7.221, 2.867, 6.219], [4.801, 2.057, 12.496], [8.874, 8.688, 11.072], [1.906, 1.447, 7.767], [6.655, 8.498, 11.641], [5.372, 7.564, 11.598], [5.672, 4.278, 8.922], [1.295, 9.653, 14.912], [5.06, 7.059, 13.092], [3.459, 10.0, 8.881], [6.194, 0.314, 11.302], [0.466, 3.497, 6.908], [2.461, 7.602, 8.86], [3.183, 2.209, 12.854], [6.526, 1.433, 5.817], [1.598, 5.856, 14.973], [8.234, 2.994, 7.571], [7.548, 9.812, 10.929], [9.153, 5.465, 6.841], [4.39, 7.031, 14.607], [9.412, 1.639, 12.245], [6.089, 9.77, 7.051], [8.581, 0.562, 11.422], [5.719, 0.706, 12.812], [8.081, 5.749, 9.159], [10.468, 8.67, 11.057], [-0.003, 2.238, 11.186], [5.876, 3.805, 6.432], [2.572, 0.895, 13.511], [0.476, 7.125, 11.255], [5.776, 6.213, 10.712], [1.254, 3.18, 10.889], [10.291, 7.312, 8.154], [7.688, 7.738, 7.629], [4.943, 3.433, 7.742], [10.172, 0.989, 13.542], [8.811, 6.591, 7.962], [9.366, 3.856, 6.689], [3.839, 0.305, 6.387], [3.996, 8.241, 10.986], [5.399, 0.698, 6.784], [2.624, 2.413, 11.281], [9.137, 5.518, 12.094], [8.057, 5.538, 15.927], [3.042, 6.185, 14.32], [0.234, 5.822, 12.175], [6.762, 5.025, 15.182], [5.242, 8.067, 8.841], [6.566, 6.942, 17.956], [7.053, 5.058, 13.508], [3.756, 8.474, 9.413], [8.5, 3.417, 5.299], [6.584, 8.789, 8.219], [7.206, 4.111, 11.029], [0.53, 6.022, 13.744], [1.533, 9.385, 7.238], [3.312, 3.668, 7.532], [7.314, 9.8, 9.268], [8.694, 2.984, 12.862], [0.505, 9.265, 9.631], [5.182, 1.82, 7.974], [0.204, 9.949, 13.732], [2.955, 3.502, 13.707], [8.032, 4.372, 12.407], [1.046, 8.33, 8.417], [0.667, 9.491, 12.252], [8.45, 9.987, 22.034], [4.952, 0.922, 23.561], [4.05, 8.387, 15.325], [3.431, 10.324, 15.065], [1.471, 9.677, 19.876], [4.924, 5.817, 18.316], [4.882, 7.215, 19.796], [4.945, 4.503, 19.937], [6.896, 1.645, 15.646], [10.197, 5.855, 21.753], [1.445, 4.736, 22.038], [3.2, 0.599, 21.75], [3.198, 5.846, 21.743], [1.246, 7.278, 19.109], [10.2, 0.604, 21.742], [1.536, 2.124, 19.034], [1.602, 5.555, 17.938], [6.7, 7.322, 23.135], [1.448, 0.921, 23.562], [10.175, 5.083, 17.909], [5.153, 0.318, 18.187], [1.445, 3.363, 23.512], [4.691, 1.982, 19.204], [8.204, 4.354, 19.742], [4.944, 3.364, 23.516], [8.311, 5.739, 18.058], [3.197, 3.32, 21.556], [3.296, 6.896, 17.839], [6.539, 3.251, 19.393], [8.447, 6.174, 23.568], [3.439, 9.686, 17.88], [1.69, 4.705, 19.834], [9.252, 7.645, 17.466], [6.719, 9.58, 17.901], [10.198, 8.578, 21.555], [6.698, 8.576, 21.552], [6.691, 8.254, 19.469], [10.199, 7.325, 23.14], [4.949, 6.173, 23.557], [6.47, 4.45, 17.836], [10.2, 3.328, 21.554], [8.466, 7.139, 19.749], [3.2, 7.319, 23.131], [3.199, 8.572, 21.547], [10.2, 2.071, 23.136], [6.7, 0.603, 21.744], [6.7, 2.069, 23.14], [3.074, 3.215, 19.498], [8.56, 9.809, 19.831], [8.45, 0.921, 23.562], [1.449, 9.986, 22.034], [3.199, 2.069, 23.14], [10.103, 8.351, 19.439], [5.03, 9.73, 19.908], [8.448, 8.616, 23.508], [3.125, 8.302, 19.378], [4.948, 8.614, 23.505], [8.451, 3.363, 23.51], [4.948, 4.731, 22.037], [6.7, 5.851, 21.746], [8.449, 4.738, 22.04], [3.384, 4.338, 17.846], [2.522, 1.2, 16.27], [8.708, 1.099, 16.148], [1.451, 8.615, 23.506], [4.95, 9.985, 22.034], [10.484, 9.793, 17.657], [10.354, 8.461, 16.099], [1.451, 6.174, 23.564], [5.168, 0.725, 16.104], [6.694, 3.324, 21.559], [1.566, 4.583, 15.919], [6.962, 1.702, 18.109], [1.72, 0.425, 18.024], [8.075, 7.538, 13.236], [9.504, 8.959, 14.316], [4.706, 4.629, 12.892], [8.494, 0.232, 17.971], [10.241, 3.383, 19.392], [4.505, 1.318, 10.232], [6.965, 1.074, 13.769], [4.806, 10.131, 13.532], [1.173, 7.018, 16.066], [3.625, 3.298, 15.888], [6.263, 3.493, 15.344], [0.992, 2.469, 15.072]]}, "run_times": ["melt and quench of 2 cells with the learned potential PET-MAD, 64 runs (158 atoms): 2,750 to 7,012 s each on 4 vCPUs (AMD EPYC, Intel Xeon).", "r²SCAN relaxation, 126 runs (158 atoms): 117 to 786 s each on 16 vCPUs (AMD EPYC, Intel Xeon).", "HSE06 single point, 4 runs (158 atoms): 365 to 646 s each on 16 vCPUs (AMD EPYC)."]}